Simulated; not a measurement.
{"formula": "Li4SnSe4", "space_group": "Pnma", "property": "refractive index and optical absorption", "method": {"name": "r²SCAN by independent particles, moved to HSE06's gap, without excitons, local fields, phonons or spin–orbit coupling", "program": "dft", "known_error": "In our tests on 54 crystals with direct gaps over 1.2 eV, it missed the refractive index measured below the gap by 3% on average, while Abbe numbers were about a quarter too high, and absorption near the edge was often only half the measured."}, "notes": ["The onsets share the error of HSE06's gap. In our tests on 150 semiconductors to which it gave 1 to 4 eV, HSE06 missed the measured gap by 0.3 eV on average, and was up to about 1 eV too narrow in ionic ones.", "The remaining notes are on the crystal's structure and ground state.", "The gap in r²SCAN is typically 20 to 30% too narrow, by our tests."], "caution": "Some of these results are doubtful; see the notes after them.", "values": {"refractive_index_at_long_wavelengths": 2.24, "electronic_permittivity": 5.04, "refractive_index_at_589_nm": 2.4, "refractive_index_at_589_nm_by_polarisation": {"along a": 2.31, "along b": 2.41, "along c": 2.48}, "birefringence_at_long_wavelengths": 0.112, "birefringence_at_589_nm": 0.167, "abbe_number": null, "onset_of_direct_absorption_at_1_per_μm_eV": 2.73, "onset_above_band_gap_eV": 0.11, "onset_of_direct_absorption_at_10_per_μm_eV": 2.89, "direct_absorption_at_589_nm_per_μm": 0, "efficiency_of_an_ideal_solar_cell_0.5_μm_thick_by_direct_absorption_percent": 8.1}, "structure": {"cell": {"a": 14.972, "b": 8.291, "c": 6.67}, "sites": [["Li", "4a", 0, 0, 0], ["Li", "4c", 0.0879, 0.25, 0.3782], ["Li", "8d", 0.1767, 0.5043, 0.8218], ["Sn", "4c", 0.4081, 0.25, 0.857], ["Se", "4c", 0.0692, 0.25, 0.7697], ["Se", "4c", 0.4174, 0.25, 0.2357], ["Se", "8d", 0.1607, 0.0027, 0.2141]], "relaxed_in": "r²SCAN", "starting_structure": "a measured one from the Crystallography Open Database"}, "ground_state": {"method": "r²SCAN", "program": "dft", "energy_above_hull_meV_per_atom": 0, "magnetic_order": "none"}, "notes_on_the_results": {"notes": ["Every transition is moved up by 0.48 eV, which makes the least direct gap 2.69 eV, as in HSE06. The band gap in HSE06 is 2.62 eV, and without phonons nothing is absorbed between the two.", "The transition across r²SCAN's least direct gap, at Γ, is allowed: its Kane energy 2|p|²/m is 1.90 eV, as a mean over polarisations (0.00 along a, 0.00 along b and 5.7 along c). That is summed over the 2 transitions within about 0.03 eV of the lowest. Another strong transition lies only 0.08 eV higher, and isn't counted.", "Some polarisation reaches 1 per μm at 2.69 eV, and at 2.88 eV all of them do, a spread of 0.19 eV. By axis, it is first reached at 2.88 eV along a, 2.76 eV along b and 2.69 eV along c.", "Up to 10 eV, the mean ε₂, smoothed by 0.1 eV, has peaks of 1.6 at 3.0 eV, 3.7 at 3.9 eV, 8.9 at 6.0 eV and 7.5 at 7.9 eV.", "The mean index rises by 0.1778 from 656 to 486 nm, for an Abbe number of 7.9, which doesn't count, since the crystal absorbs at or near those wavelengths.", "Sunlight (AM1.5G) offers 4.8 mA/cm² above the band gap of 2.62 eV, of which a film 500 nm thick on a mirror, with no reflection at its front, absorbs 3.8 by direct transitions. With only the radiative loss of a perfect absorber with that gap, a film's efficiency would be 8.1%.", "Spin–orbit coupling, which is left out, narrows the least direct gap by 0.11 eV, and may move the onsets by as much.", "The remaining notes are on the crystal's structure and ground state.", "Learned potentials relaxed some other structures of this formula and put them higher, and DFT didn't calculate them, so one may still be lower."]}, "run_times": {"this_property": ["HSE06 single point with band energies (36 atoms, 8 k-points, bands at 5 k-points): 36 s on 32 vCPUs (AMD EPYC).", "r²SCAN single point with independent-particle optics (36 atoms, 24 k-points, 12-point k-mesh for the optics, 333 bands, k·p interpolation between the k-points): 2.1 min on 4 vCPUs (AMD EPYC).", "r²SCAN single point with independent-particle optics (36 atoms, 24 k-points, 1 k-point for the optics, 60 empty bands): 26 s on 16 vCPUs (AMD EPYC).", "Together these used 35 vCPU-minutes."]}}